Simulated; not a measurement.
{"formula": "MgH4C4O6", "space_group": "C2/c", "property": "effective masses", "method": {"name": "r²SCAN without spin–orbit coupling or phonons, as the bare bands' conductivity masses, averaged over each edge's carriers at 300 K", "program": "The DFT code and BoltzTraP2 26.3.1"}, "notes": ["A carrier's mass is the harmonic mean over directions.", "The distance to the next band is the least at one k-point, among the states within 0.1 eV of the edge.", "Coordinates of k are in the reciprocal axes of the conventional cell.", "The remaining notes are on the crystal's structure and ground state.", "The gap in r²SCAN is typically 20 to 30% too narrow, by our tests."], "caution": "Some of these results are doubtful; see the notes after them.", "structure": {"cell": {"a": 6.774, "b": 9.36, "c": 9.437, "beta": 108.1}, "sites": [["Mg", "4e", 0, 0.1434, 0.25], ["H", "8f", 0.0956, 0.1609, 0.5556], ["H", "8f", 0.0722, 0.3534, 0.9248], ["C", "8f", 0.1538, 0.283, 0.0166], ["C", "8f", 0.2271, 0.3695, 0.1608], ["O", "8f", 0.0215, 0.1733, 0.0372], ["O", "8f", 0.2123, 0.0061, 0.8457], ["O", "8f", 0.2242, 0.3047, 0.2782]], "relaxed_in": "r²SCAN", "starting_structure": "a measured one from the Crystallography Open Database"}, "values": {"electron_mass_mₑ": 3.9, "electron_masses_by_direction_mₑ": {"at 8° from [10−1]": 2.2, "along b": 4.4, "at 21° from the normal to the bc plane": 11}, "electron_density_of_states_mass_mₑ": 8.0, "effective_density_of_conduction_states_at_300_K_per_cm3": 5.7e+20, "conduction_bottom_at": "Γ", "distance_to_the_next_conduction_band_eV": 0.06, "hole_mass_mₑ": 6.9, "hole_masses_by_direction_mₑ": {"at 14° from [10−1]": 3.6, "at 6° from [101]": 7.4, "along b": 45}, "hole_density_of_states_mass_mₑ": 11, "effective_density_of_valence_states_at_300_K_per_cm3": 8.6e+20, "valence_top_at": "near k = (0.54, 0, −0.46)", "distance_to_the_next_valence_band_eV": 0.02}, "ground_state": {"method": "r²SCAN", "program": "dft", "energy_above_hull_meV_per_atom": 137, "magnetic_order": "none"}, "notes_on_the_results": {"on_the_method": {"known_error": "We have no test on bands as narrow as its electrons' and holes', whose masses depend strongly on the functional, and whose real carriers often hop as small polarons."}}, "run_times": {"this_property": ["r²SCAN single point with band energies, 6 runs (30 atoms, 45 k-points): from 7 s (bands at 41 k-points) to 29 s (bands at 320 k-points) on 16 vCPUs (AMD EPYC), summing to 1.9 min.", "r²SCAN single point with band energies (30 atoms, 45 k-points, bands at 1 k-point): 13 s on 4 vCPUs (AMD EPYC).", "BoltzTraP2, band interpolation and Boltzmann transport (30 atoms, 4 bands, 564 irreducible k-points): 28 s on 4 vCPUs (Intel Xeon).", "Together these used 34 vCPU-minutes."]}}